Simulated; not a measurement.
{"series": "Loss of OEt from Y(OEt)Z2 as a radical, in the gas", "what_changes": "the ligand Z, which stays", "about": "These values are gathered from the members' own records, and the series may have further members that aren't given here. A pair of members is compared in the methods that have both. The methods disagree on it if two put it in opposite orders, each by more than any stated margin, and it's otherwise too close to tell if one is within that margin. Signs are counted likewise. A percentage is null where the mean size is within the margin. Agreement between methods doesn't show that they're right.", "quantities": [{"quantity": "the reaction's enthalpy at 298 K, in kJ/mol", "methods_and_checks": ["Single points, in Gaussian bases, on PBE0-D3(BJ) structures, with shared vibrational and spin–orbit terms. CCSD(T) is in a triple-zeta basis, with MP2's correction to quadruple zeta. A member may never have been made. The check that follows covers only the members that are marked as within it. On 30 measured transition metals' bond enthalpies (nearly all to F, Cl or methyl, and none of them to Zr or Hf), ωB97M-V is off by a mean of 18 kJ/mol (4.8%), and passes the marks that were set beforehand."], "members": [{"member": "YCp2(OEt) (Z = Cp)", "note": "The DFT code warned of YCp2 in CCSD(T) (large singles), so that method's value is less sure.", "ωB97M-V": 481.3, "PBE0-D3(BJ)": 456.8, "r²SCAN-D4": 457.5, "ωB97M(2)": 476.6, "CCSD(T)": 487.6}, {"member": "YCl2(OEt) (Z = Cl)", "ωB97M-V": 490.2, "PBE0-D3(BJ)": 468.9, "r²SCAN-D4": 468.5, "ωB97M(2)": 487.6, "CCSD(T)": 498.6}, {"member": "Y(OEt)3 (Z = OEt, ethoxo)", "ωB97M-V": 458.9, "PBE0-D3(BJ)": 430.7, "r²SCAN-D4": 430.2, "ωB97M(2)": 451.2, "CCSD(T)": 463.9}], "agreement": {"margin": 4.0, "all methods": {"on_each_member's_sign": {"agree": 3, "disagree": 0}, "on_each_pair's_order": {"agree": 3, "disagree": 0}}, "PBE0-D3(BJ) against ωB97M-V": {"on_each_member's_sign": {"agree": 3, "disagree": 0}, "on_each_pair's_order": {"agree": 3, "disagree": 0}, "mean_difference": -24.7, "mean_absolute_difference_as_percent_of_the_mean_size": 5.2, "mean_absolute_difference_in_changes_between_members_as_percent_of_their_mean_size": 22.0}, "r²SCAN-D4 against ωB97M-V": {"on_each_member's_sign": {"agree": 3, "disagree": 0}, "on_each_pair's_order": {"agree": 3, "disagree": 0}, "mean_difference": -24.7, "mean_absolute_difference_as_percent_of_the_mean_size": 5.2, "mean_absolute_difference_in_changes_between_members_as_percent_of_their_mean_size": 22.4}, "ωB97M(2) against ωB97M-V": {"on_each_member's_sign": {"agree": 3, "disagree": 0}, "on_each_pair's_order": {"agree": 3, "disagree": 0}, "mean_difference": -5.0, "mean_absolute_difference_as_percent_of_the_mean_size": 1.0, "mean_absolute_difference_in_changes_between_members_as_percent_of_their_mean_size": 16.3}, "CCSD(T) against ωB97M-V": {"on_each_member's_sign": {"agree": 3, "disagree": 0}, "on_each_pair's_order": {"agree": 3, "disagree": 0}, "mean_difference": 6.57, "mean_absolute_difference_as_percent_of_the_mean_size": 1.4, "mean_absolute_difference_in_changes_between_members_as_percent_of_their_mean_size": 10.9}}}, {"quantity": "the length of the bond that breaks, in Å", "methods_and_checks": ["Relaxed in PBE0-D3(BJ), in the DFT code. On 33 measured gas-phase bond lengths, PBE0-D3(BJ) is off by a mean of 0.009 Å (0.5%), and passes the marks that were set beforehand."], "members": [{"member": "YCp2(OEt) (Z = Cp)", "PBE0-D3(BJ)": 2.015}, {"member": "YCl2(OEt) (Z = Cl)", "PBE0-D3(BJ)": 1.968}, {"member": "Y(OEt)3 (Z = OEt, ethoxo)", "PBE0-D3(BJ)": 2.026}]}]}